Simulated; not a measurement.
{"formula": "C6H16O4SSn", "space_group": "P-1", "property": "spin–orbit splittings at the band edges", "method": {"name": "r²SCAN with spin–orbit coupling", "program": "dft", "known_error": "In our tests on 11 semiconductors with no atom heavier than tellurium, r²SCAN's split-off energies were typically 5% under the measured ones (in Carrier and Wei, arXiv:cond-mat/0403409), while its gaps are usually too narrow, and its spin splittings have had only one test against measurement (Sakano et al., arXiv:1205.3005)."}, "notes": ["The bands, and so the gap, were made self-consistent with spin–orbit coupling, with no atom moved.", "The crystal has an inversion, which with time reversal keeps every level twofold, so no band's spins are split.", "Coordinates of k are in the reciprocal axes of the conventional cell.", "The remaining notes are on the crystal's structure and ground state.", "The gap in r²SCAN+rVV10 is typically 20 to 30% too narrow, by our tests."], "structure": {"cell": {"a": 7.405, "b": 8.246, "c": 8.753, "alpha": 76.55, "beta": 89.25, "gamma": 88.69}, "sites": [["Sn", "2i", 0.0039, 0.2131, 0.4764], ["H", "2i", 0.0189, 0.8466, 0.8662], ["H", "2i", 0.025, 0.066, 0.8396], ["H", "2i", 0.2326, 0.4144, 0.0274], ["H", "2i", 0.2461, 0.7778, 0.3022], ["H", "2i", 0.25, 0.2232, 0.9664], ["H", "2i", 0.303, 0.6261, 0.4772], ["H", "2i", 0.2856, 0.1922, 0.2889], ["H", "2i", 0.2856, 0.3896, 0.3396], ["H", "2i", 0.3048, 0.9239, 0.9701], ["H", "2i", 0.342, 0.8417, 0.4658], ["H", "2i", 0.3588, 0.0537, 0.7831], ["H", "2i", 0.3458, 0.8343, 0.8077], ["H", "2i", 0.3636, 0.2073, 0.4777], ["H", "2i", 0.4506, 0.5445, 0.8142], ["H", "2i", 0.4633, 0.3585, 0.747], ["H", "2i", 0.4466, 0.6367, 0.0686], ["C", "2i", 0.0875, 0.9588, 0.8038], ["C", "2i", 0.2546, 0.7532, 0.4295], ["C", "2i", 0.262, 0.3584, 0.9281], ["C", "2i", 0.2681, 0.2563, 0.3841], ["C", "2i", 0.2866, 0.9424, 0.8434], ["C", "2i", 0.443, 0.4091, 0.8506], ["O", "2i", 0.062, 0.9795, 0.6384], ["O", "2i", 0.0916, 0.6104, 0.7552], ["O", "2i", 0.0866, 0.634, 0.1252], ["O", "2i", 0.122, 0.3603, 0.6559], ["S", "2i", 0.0805, 0.426, 0.7966]], "relaxed_in": "r²SCAN+rVV10", "starting_structure": "a measured one from the Crystallography Open Database"}, "values": {"r²SCAN_gap_without_the_coupling_eV": 5.2, "r²SCAN_gap_with_the_coupling_eV": 5.2, "valence_top_at": "zone-boundary point k = (0, 0.5, 0)", "conduction_bottom_at": "Γ", "valence_spin_splitting_meV": 0, "valence_spin_splitting_coefficient_α_eV_Å": 0, "conduction_spin_splitting_meV": 0, "conduction_spin_splitting_coefficient_α_eV_Å": 0}, "ground_state": {"method": "r²SCAN+rVV10", "program": "dft", "energy_above_hull_meV_per_atom": 148, "magnetic_order": "none"}, "notes_on_the_results": {"notes": ["Without the coupling, neither edge is a threefold level that lies clear of the other bands, so no split-off energy is given."]}, "run_times": {"this_property": ["r²SCAN single point, 2 runs (56 atoms): 7 s (18 k-points) and 19 s (80 k-points) on 16 vCPUs (AMD EPYC).", "r²SCAN single point with band energies, 3 runs (56 atoms, 18 k-points): from 12 s (bands at 29 k-points) to 34 s (bands at 107 k-points) on 16 vCPUs (AMD EPYC), summing to 58 s.", "r²SCAN+SOC single point with band energies (56 atoms, 18 k-points, with a search for the band edges over many further k-points): 39 s on 16 vCPUs (AMD EPYC).", "Together these used 33 vCPU-minutes."]}}